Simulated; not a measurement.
{"formula": "Sc2Se3", "space_group": "Fddd", "property": "large polarons", "method": {"name": "r²SCAN, by Fröhlich's model and Feynman's solution of it, from the band masses, the Born charges and the vibrations at Γ", "program": "dft", "known_error": "In our tests on six simple semiconductors and halides, the electrons' coupling lay within 20% of the value that follows from measurements in five (listed by Devreese, arXiv:cond-mat/0004497) and was half of it in CuCl (whose measured phonon we took from memory), and holes, edges of d or f bands and compounds of Pb, Bi or Po weren't tested."}, "notes": ["Spin–orbit coupling is left out. Where the edge is made of the p, d or f levels of Se, it can change a mass severalfold, and the other values change with the mass.", "Masses are in electron masses, at the polar phonons' energy from each band edge, and α is the Fröhlich coupling. The model leaves out short-range forces, which can trap a carrier whatever its α.", "Here k is in the reciprocal vectors of the cell that is given."], "caution": "Some of these results are doubtful; see the notes after them.", "values": {"electron_frohlich_coupling": null, "electron_polaron_binding_meV": null, "electron_polaron_mass_m_e": null, "hole_frohlich_coupling": 0.983, "hole_polaron_binding_meV": 35, "hole_polaron_mass_m_e": 0.64, "mean_longitudinal_polar_phonon_meV": 35}, "structure": {"origin_choice": 2, "cell": {"a": 7.724, "b": 10.882, "c": 23.079}, "sites": [["Sc", "16g", 0.125, 0.125, 0.042], ["Sc", "16g", 0.125, 0.125, 0.3762], ["Se", "16e", 0.3703, 0.125, 0.125], ["Se", "32h", 0.1199, 0.3722, 0.2066]], "relaxed_in": "r²SCAN", "starting_structure": "a calculated one from the Materials Project"}, "ground_state": {"method": "r²SCAN", "program": "dft", "energy_above_hull_meV_per_atom": 0, "magnetic_order": "none"}, "notes_on_the_results": {"notes": ["ε∞ is 8.39 and ε₀ is 21.3, and 1/ε∞ − 1/ε₀, as a mean over directions, is 0.0724. The longitudinal polar modes that screen most lie between 32 and 38 meV.", "Electrons, at the zone-boundary point k = (0, 1, 0): the conductivity mass is 0.48, and α uses ⟨√m⟩² = 0.51, over 2 bands. Summed over the polar modes, α is 1.02, and with a mean phonon of 35 meV the length √(ħ/2mω) is 14.5 Å. The polaron is bound by 36.4 meV, and its mass is 0.58. By direction and band, the masses run from about 0.30 to 1.5 or more, so one mass stands for them only roughly. None of these numbers for the electrons counts as a value, since in r²SCAN another valley, or a flat stretch of the band, lies within 0.05 eV of their edge, and the model leaves that out.", "Holes, at Γ: the conductivity mass is 0.54, and α uses ⟨√m⟩² = 0.48, over 3 bands. Summed over the polar modes, α is 0.98, and with a mean phonon of 35 meV the length √(ħ/2mω) is 15.0 Å. The polaron is bound by 35.2 meV, and its mass is 0.64. By direction and band, the masses run from about 0.18 to 0.84 or more, so one mass stands for them only roughly.", "With so narrow a calculated gap, ε∞ and a light band's mass can be far off, and the polarons' values with them.", "The remaining notes are on the crystal's structure and ground state.", "At its size, the gap in r²SCAN is typically 20 to 40% too narrow, by our tests, and can be under half the real one."]}, "run_times": {"this_property": ["r²SCAN DFPT Γ-point phonons, permittivity and Born charges with their ground state (20 atoms, 48 k-points, 96-point k-mesh for the field's response in a reduced basis): 17 min on 16 vCPUs (AMD EPYC).", "r²SCAN single point with band energies, 2 runs (20 atoms, 48 k-points, bands at 56 k-points): 29 to 30 s each on 16 vCPUs (Intel Xeon).", "r²SCAN single point with band energies, 2 runs (20 atoms, 48 k-points, bands at 4 k-points): 24 s each on 4 vCPUs (AMD EPYC).", "Together these used 4.9 vCPU-hours."]}}